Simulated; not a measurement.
{"formula": "BaTeO3", "space_group": "P2_1/m", "property": "point defect", "of": {"defect": "Tm on Te's site"}, "method": {"name": "r²SCAN supercell at one k-point, searched from several starting structures in PBEsol, corrected for its size, and set against HSE06's band edges, with the 4f electrons of Tm held in the core, as many as Tm³⁺ has", "program": "VASP 6.6.1, with our DFT code for the band edges and the permittivity, and pydefect 0.10.1 for the correction", "known_error": "This sort of defect wasn't checked systematically, but donors' levels deeper than 0.1 eV were 0.4 eV from measured ones on average, and anion vacancies' 0.6 eV; any level at which the 4f shell of Tm gains or loses an electron is missing, and so is any charge that needs one; formation energies were 0.5 eV off for Schottky and Frenkel pairs, nearly all in halides, and a like calculation of neutral oxygen vacancies was 0.8 eV off."}, "notes": ["Charges from +3 to −1 were calculated, in a supercell of 60 atoms whose images lie 11.2 Å apart. There, at one mean-value k-point, away from Γ, VASP relaxed 13 defect structures with PBEsol, and then, with r²SCAN, the best at each charge that the defect held. A relaxation stops, often at its first step in the second functional, once it is predicted to gain under 4 meV more in the first or 8 meV in the second, and that gain is counted. One that runs out of steps may have up to 50 meV left. The size correction (after Kumagai and Oba) uses a static permittivity of 8.9 to 19.6 by axis.", "This Tm has no valence electron left to give once the defect's charge is −1, so at +1 the further holes are on the host's atoms, some of which may have formed a new bond. Only the nearest neighbours are listed, so longer bonds may be left out.", "The remaining notes are on the crystal's structure and ground state.", "The gap in r²SCAN is typically 20 to 30% too narrow, by our tests."], "caution": "Some of these results are doubtful; see the notes after them.", "values": {"stable_charges": null, "transition_levels": null, "formation_energy_with_fermi_level_at_valence_band_top_eV": null, "formation_energy_with_fermi_level_in_mid_gap_eV": null}, "structure": {"cell": {"a": 4.638, "b": 5.937, "c": 7.102, "beta": 106.33}, "sites": [["Ba", "2e", 0.1608, 0.25, 0.3107], ["Te", "2e", 0.4292, 0.25, 0.8505], ["O", "2e", 0.8453, 0.25, 0.8872], ["O", "4f", 0.3223, 0.0123, 0.672]], "relaxed_in": "r²SCAN", "starting_structure": "a measured one from the Crystallography Open Database"}, "ground_state": {"method": "r²SCAN", "program": "our DFT code", "energy_above_hull_meV_per_atom": 0, "magnetic_order": "none"}, "notes_on_the_results": {"notes": ["The band edges are HSE06's, by our DFT code, 3.9 eV apart. Aligned by the mean electrostatic potential, HSE06's valence-band top lies 0.53 eV below r²SCAN's, and its conduction-band bottom 0.23 eV above r²SCAN's, whose gap is 3.13 eV with the supercell's settings. These values leave out spin–orbit coupling, which hardly changes the ground state's gap. Unless it is said below, a deep level stays put while those edges move, so its depth changes by that edge's shift.", "The defect's levels aren't settled, since at a charge of +3 the whole cell rearranged. Started from the same rearrangement, the perfect supercell gains nothing that matters in PBEsol, so the rearrangement is the defect's own, and reaches too far for this cell.", "The study goes on without counting those runs of the defect, so none of the numbers below is settled. As the Fermi level rises through the gap, the defect's charge goes from +2 to +1, then 0, then −1. (+2/+1) lies 1.01 eV above the valence-band top and 2.89 eV below the conduction-band bottom. (+1/0) isn't settled: it comes out 1.30 eV above the valence-band top and 2.59 eV below the conduction-band bottom, but would move towards the trapped hole's level by as much as that one is too deep. The crossing (+1/−1) doesn't depend on that, and lies 1.66 eV above the valence-band top. (0/−1) lies 2.03 eV above the valence-band top and 1.87 eV below the conduction-band bottom: its hole traps itself on a pair of O that were 4.19 Å apart. That comes from the closed shell's own orbital, counted from the band edge, which avoids the self-interaction that spreads such a carrier. This level moves with that edge, so HSE06's shift is no part of its depth. In our tests a carrier that spreads this far over its neighbours came out 0.2 to 0.3 eV too deep in a cell of the usual size. A missing state could only deepen the acceptor level.", "At a charge of −1, it has 4 O at 2.05 to 2.51 Å, where Te had 3 O at 1.87 Å, and lies 0.3 Å off the site, and 2 O atoms have moved 0.9 Å towards the defect's site. At a charge of +1, it has 5 O at 2.03 to 2.45 Å, where Te had 3 O at 1.87 Å (of which 1 O is now 2.89 Å away), and lies 0.5 Å off the site, and 4 O atoms have moved 0.8 to 0.9 Å off their sites. At a charge of +2, with one unpaired electron and 78% of the atoms' spin on two O and one Te, it has 4 O at 2.01 to 2.26 Å, where Te had 3 O at 1.87 Å (of which 1 O is now 3.32 Å away), and lies 0.6 Å off the site, and 2 O atoms have moved 1.2 to 1.3 Å off their sites. At a charge of 0 the defect has the trapped hole. It is shared by two O, which close from 4.19 to 3.91 Å and hold 28% of its orbital each. Another bond of 2.20 Å, between one O and one Te, shortens by 0.18 Å.", "Formation energy, not settled: 3.06 eV with the Fermi level in mid-gap (0.75 eV at the valence-band top and 1.19 eV at the conduction-band bottom), under the conditions of growth that favour the defect most, with chemical potentials, counted from the elements at 0 K, of −6.92 eV for Tm and −0.12 eV for Te, in equilibrium with solid Ba₃TeO₆ (structure by analogy), solid BaTe from the Materials Project and solid Tm₆TeO₁₂ (structure by analogy).", "At a charge of 0 the defect can capture an electron from the conduction-band bottom, which frees 1.87 eV. Its luminescence isn't settled, since its levels aren't, so these numbers are only for information. The atoms then move, by 4.2 amu^½ Å in mass-weighted distance, and give 1.09 eV to phonons, so the emission peaks at 0.78 eV. Of that relaxation, 0.40 eV is the correction for the cell's size, mostly for the ions' polarisation beyond it. The motion and its forces are only those within the cell. By the forces that set off that motion, the phonons' mean energy is 52 meV, and so the Huang–Rhys factor is 21. That makes the band 0.56 eV wide at half its height in the cold, and 0.64 eV at 300 K. The two states' parabolas cross 0.14 eV up, which is the classical barrier to capture without light. Any error in HSE06's gap passes into these energies.", "At a charge of +3 and +1 at least one starting structure didn't settle, or rearranged the whole cell, and is left out. The 4f electrons of Tm are held in the core, so any band edge, level or trapping that they would bring is left out.", "These further numbers aren't settled. Another state at a charge of +3 isn't counted, since the whole cell rearranged. If it is counted, then by r²SCAN's own states, at +3, +2, +1, 0 and −1, without the trapped one, (+3/+1) lies 1.34 eV above the valence-band top."]}, "run_times": {"this_property": ["Our DFT code, r²SCAN single point (10 atoms, 48 k-points): 10 s on 4 vCPUs (Intel Xeon 6975P-C).", "Our DFT code, HSE06 single point with band energies (10 atoms, 36 k-points, bands at 4 k-points): 57 s on 16 vCPUs (AMD EPYC).", "Our DFT code, r²SCAN single point with band energies (10 atoms, 108 k-points, bands at 4 k-points): 12 s on 4 vCPUs (AMD EPYC).", "Our DFT code, r²SCAN DFPT Γ-point phonons, permittivity and Born charges with their ground state (10 atoms, 48 k-points, further k-points of its own for the field's response): 4.5 min on 4 vCPUs (AMD EPYC 7R43).", "Our DFT code, r²SCAN DFPT Γ-point phonons with their ground state (10 atoms, 200 k-points): 18 s on 16 vCPUs (AMD EPYC 9R45).", "pydefect, finite-size charge corrections, 21 runs: 2 to 4 s each on 4 vCPUs, summing to 62 s.", "Its runs, timed or not, include those on the perfect crystal, and any on an element, but not those behind its hull of competing phases."]}}